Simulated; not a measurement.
{"formula": "La3YS4", "space_group": "C2/m", "property": "barrier to an atom's migration", "of": {"atom": "S", "mechanism": "vacancy", "path": "the easiest that leads in all three directions"}, "method": {"name": "r²SCAN in a supercell, on paths from nudged elastic bands in the learned potential PET-MAD", "program": "The DFT code, with UPET 0.3.1 and ASE 3.30 for the paths", "known_error": ""}, "notes": ["The barrier is the least energy, above the lowest form of one isolated vacancy, at which the hops that were found join into one network in three directions. The energy to make the vacancy, its binding to other defects, and zero-point motion are left out.", "The supercell has 48 atoms and repeats every 10.8 Å, with the crystal's lattice held. The vacancy is neutral, since the crystal is a metal.", "The potential's own figures come from structures that the learned potential PET-MAD relaxed and DFT didn't. The potential was trained on r²SCAN.", "An element's sites are numbered in the order in which the structure lists them.", "The search follows a limited number of forms and hops, and can miss a lower path.", "Fixed settings of the search for hops, unless a run says otherwise: BFGS relaxes the defect's forms to 0.015 eV/Å or for 150 steps, whichever comes first. Each hop is first relaxed halfway along, in up to 5 of the roomiest ways past the atoms in between. Only hops that may bear on a barrier, and a few more, get a band, by one of those ways. Another way gets one only if its middle lies below that band's top, so a lower way can be missed. A band starts with 5 to 9 images between its ends, and has springs of 1 eV/Å² and the improved tangent. FIRE moves it to 0.3 eV/Å or for 25 steps, and then, with its top image climbing and looser limits for the others, to 0.04 eV/Å or for 80 steps. A band that passes a resting place is split there. A top image that hasn't settled is then moved on its own, by BFGS. A hop is given up if its ends relax to other places, if over 0.12 eV/Å is left on its top image, or if an atom jumps over 2.2 Å between images. In a larger cell BFGS relaxes each form and saddle to 0.01 eV/Å or for 110 steps, with a saddle kept from moving along its unstable mode, or along its band if none is found. It counts as lost there if its fastest atom's distance to one of its 4 nearest neighbours changes by over 0.3 Å. Any band still running 120 minutes into the search is stopped, and so is any relaxation at 180 minutes.", "Fixed settings of the denser bands in PET-MAD: up to 12 hops that still have no saddle, and may decide the easiest path or the barrier that was asked for, get such bands from two starts, and keep the lower. Those have 7 to 35 images between their ends, whatever number the run has set, and springs of 5 eV/Å². FIRE moves them whole for up to 250 steps, and only then do their top images climb, by BFGS. They are given up 220 minutes into the search, and in this potential the search's other two limits on time are 180 minutes longer than usual.", "Fixed settings of DFT's correction of a hop: it takes up to 10 quasi-Newton steps, which start from the potential's force constants and move no atom over 0.2 Å. They end once the next is predicted to change the energy by under 0.02 eV, or 0.06 after the last that is allowed, and that change is added. A saddle whose first forces reach 0.15 eV/Å (rms) is also tested by a step off it, if any step is left."], "caution": "Some of these results are doubtful; see the notes after them.", "values": {"barrier_in_all_three_directions_eV": 3.16, "hops_calculated_in_DFT": [{"between": "S1 and S2", "length_Å": 3.93, "direction": "along ⟨011⟩", "saddle_above_the_lowest_form_eV": 2.8}, {"between": "S1 and S2", "length_Å": 3.98, "direction": "along ⟨121⟩", "saddle_above_the_lowest_form_eV": 2.98}, {"between": "S2 and S2", "length_Å": 4.23, "direction": "along ⟨121⟩", "saddle_above_the_lowest_form_eV": 3.03}, {"between": "S1 and S2", "length_Å": 4.23, "direction": "along [1 0 −1]", "saddle_above_the_lowest_form_eV": 3.16}, {"between": "S1 and S2", "length_Å": 4.27, "direction": "along ⟨011⟩", "saddle_above_the_lowest_form_eV": 3.36}, {"between": "S1 and S1", "length_Å": 4.22, "saddle_above_the_lowest_form_eV": 3.42}, {"between": "S2 and S2", "length_Å": 4.16, "direction": "along [1 0 −1]", "saddle_above_the_lowest_form_eV": 3.61}], "energy_above_the_lowest_form_eV": {"S1": 0.0, "S2": 0.07}, "neighbours_of_the_moving_atom": {"at_the_limiting_saddle": "3 La at 2.60 to 2.97 Å, 1 more La at 3.07 Å and 4 S at 3.39 to 3.86 Å", "nearest_other_atom_there": "La at 3.58 Å", "nearest_La_there_had_they_not_moved": "2.07 to 3.22 Å", "nearest_La_when_it_is_on_its_lattice_site": "5 at 2.92 to 2.96 Å"}, "by_the_learned_potential_alone": {"barrier_in_all_three_directions_without_size_correction_eV": 3.02, "energies_along_the_limiting_hop_without_size_correction_eV": [0.0, 0.13, 1.3, 2.62, 3.02, 2.83, 2.03, 0.73, 0.13], "limiting_hop_bows_by_Å": 0.4}}, "structure": {"cell": {"a": 13.63, "b": 4.092, "c": 7.101, "beta": 100.11}, "sites": [["La", "2a", 0, 0, 0], ["La", "4i", 0.2541, 0, 0.7531], ["Y", "2d", 0, 0.5, 0.5], ["S", "4i", 0.1173, 0, 0.3861], ["S", "4i", 0.3783, 0, 0.1398]], "relaxed_in": "r²SCAN", "starting_structure": "a guess, made by putting other elements into another crystal's structure, and relaxing or resizing it with learned potentials"}, "ground_state": {"method": "r²SCAN", "program": "dft", "energy_above_hull_meV_per_atom": 7, "magnetic_order": "none"}, "notes_on_the_results": {"notes": ["As the potential relaxes it in this supercell, without DFT, the vacancy is lowest at S1. It is 0.13 eV higher at S2.", "The barrier isn't corrected for the strain between the defect and its periodic copies, which is often worth 0.1 eV. The potential's correction, from a cell of 288 atoms (21.3 Å), wasn't applied, since not every form and saddle could be followed into that cell.", "On the potential's vacancy and saddle, r²SCAN found forces of 0.14 eV/Å (rms). Relaxing them in r²SCAN moved atoms by up to 0.17 Å. That took 1 step for the vacancy and 1 step for the saddle.", "Of 16 candidate hops, the potential has a finished band for 10. The search dropped 6 of the 16 beforehand, for lying over about 5 eV halfway or for sliding to another resting place. With no correction for the cell's size, it has the limiting hop's top at 3.02 eV. The lowest hops that this calculation left to the potential are one from S1 to S1, of 3.83 Å along [1 0 −1], with its top at 2.30 eV; one from S1 to S1, of 4.09 Å along b, at 2.55 eV; one from S2 to S2, of 4.09 Å along b, at 3.26 eV.", "The easiest path, which crosses the crystal along b, takes 2.52 eV with a size correction, by a calculation that rests partly on structures which only the potential relaxed.", "The saddle that limits the potential's easiest path in the larger cell lies there at 2.34 eV, against 2.55 eV in the supercell, so the cell's size may matter more than usual. The potential's own barrier is rough, as any over 3 eV is, since a potential learns few cells that are so squeezed.", "In the supercell the potential has 2.55 eV for the saddle that limits its own easiest path, and on the same structures, with no atom moved, a second potential, PET-OMat, has 2.15 eV."]}, "run_times": {"this_property": ["The learned potential PET-MAD, relaxations and nudged elastic bands for a vacancy's hops, then single points of the smaller cell in PET-OMat (47 atoms, at least 10 paths, minima and saddles relaxed again with 287 atoms): 4.1 min on 16 vCPUs (Intel Xeon).", "The learned potential PET-MAD, finite-difference Hessian to precondition DFT's steps, 9 runs (47 atoms): 20 to 35 s each on 4 vCPUs (AMD EPYC), summing to 4.1 min.", "r²SCAN single point, 20 runs (47 atoms, 45 k-points): 48 s to 2.7 min each on 16 vCPUs (Intel Xeon), summing to 32 min.", "Together these used 9.9 vCPU-hours."]}}